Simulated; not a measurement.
{"formula": "NH4ScAs2O7", "space_group": "P2_1/c", "property": "refractive index and optical absorption", "method": {"name": "r²SCAN by independent particles, moved to HSE06's gap, without excitons, local fields, phonons or spin–orbit coupling", "program": "dft", "known_error": "In our tests on 54 crystals with direct gaps over 1.2 eV, it missed the refractive index measured below the gap by 3% on average, while Abbe numbers were about a quarter too high, and absorption near the edge was often only half the measured."}, "notes": ["The remaining notes are on the crystal's structure and ground state.", "The gap in r²SCAN is typically 20 to 30% too narrow, by our tests."], "caution": "The crystal's structure or ground state is in some doubt; see the notes after the results.", "values": {"refractive_index_at_long_wavelengths": 1.66, "electronic_permittivity": 2.77, "refractive_index_at_589_nm": 1.68, "refractive_index_at_589_nm_by_polarisation": {"at 12° from a": 1.67, "along b": 1.68, "at 30° from c": 1.7}, "birefringence_at_long_wavelengths": 0.029, "birefringence_at_589_nm": 0.031, "abbe_number": 49, "onset_of_direct_absorption_at_1_per_μm_eV": 6.45, "onset_above_band_gap_eV": 0.56, "onset_of_direct_absorption_at_10_per_μm_eV": 6.82, "direct_absorption_at_589_nm_per_μm": 0, "efficiency_of_an_ideal_solar_cell_0.5_μm_thick_by_direct_absorption_percent": 0.0}, "structure": {"cell": {"a": 7.826, "b": 10.795, "c": 8.851, "beta": 107.8}, "sites": [["N", "4e", 0.1793, 0.1552, 0.0542], ["H", "4e", 0.1075, 0.1221, 0.1264], ["H", "4e", 0.0989, 0.2122, -0.0314], ["H", "4e", 0.2113, 0.08, -0.0023], ["H", "4e", 0.2967, 0.1964, 0.1214], ["Sc", "4e", 0.238, 0.6055, 0.2591], ["As", "4e", 0.1321, 0.5937, 0.8298], ["As", "4e", 0.4411, 0.6332, 0.6915], ["O", "4e", 0.0054, 0.5153, 0.2749], ["O", "4e", 0.0822, 0.7315, 0.741], ["O", "4e", 0.1467, 0.5964, 0.019], ["O", "4e", 0.306, 0.6121, 0.5075], ["O", "4e", 0.3435, 0.5493, 0.8156], ["O", "4e", 0.3582, 0.0691, 0.776], ["O", "4e", 0.4591, 0.7199, 0.2565]], "relaxed_in": "r²SCAN", "starting_structure": "a measured one from the Crystallography Open Database"}, "ground_state": {"method": "r²SCAN", "program": "dft", "energy_above_hull_meV_per_atom": 20, "magnetic_order": "none"}, "notes_on_the_results": {"notes": ["Every transition is moved up by 1.23 eV, which makes the least direct gap 5.96 eV, as in HSE06. The band gap in HSE06 is 5.89 eV, and without phonons nothing is absorbed between the two.", "The transition across r²SCAN's least direct gap, at Γ, is forbidden or nearly so: its Kane energy 2|p|²/m is under 0.01 eV. The first transition at that point whose mean Kane energy is 1 eV or more lies 0.61 eV higher.", "Direct absorption that is under 1 per μm, but can still matter in a thick piece, begins at the least direct gap of 5.96 eV.", "Some polarisation reaches 1 per μm at 6.40 eV, and at 6.56 eV all of them do, a spread of 0.16 eV. The first polarisation lies along b and the last at 4° from c, 90° apart.", "Up to 13 eV, the mean ε₂, smoothed by 0.1 eV, has peaks of 3.8 at 7.6 eV and 2.8 at 11.8 eV.", "The onsets share the error of HSE06's gap. In our tests on crystals other than halides to which it gave 4 to 6 eV, HSE06 missed 14 measured band gaps by 0.4 eV on average, nearly always too narrow, and 28 edges of absorption by as much, either way.", "The remaining notes are on the crystal's structure and ground state.", "Learned potentials relaxed some other structures of this formula and put them higher, and DFT didn't calculate them, so one may still be lower."]}, "run_times": {"this_property": ["HSE06 single point with band energies (60 atoms, 8 k-points, bands at 4 k-points): 32 s on 32 vCPUs (AMD EPYC).", "r²SCAN single point with independent-particle optics (60 atoms, 24 k-points, 365 bands, k·p interpolation between the k-points): 1.7 min on 16 vCPUs (AMD EPYC).", "r²SCAN single point with independent-particle optics (60 atoms, 24 k-points, 1 k-point for the optics, 125 empty bands): 36 s on 16 vCPUs (AMD EPYC).", "Together these used 54 vCPU-minutes."]}}